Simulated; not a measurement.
{"formula": "Ag3AsS4", "space_group": "Pmn2_1", "property": "point defect", "of": {"defect": "As on S's site", "site": ["S", "2a", 0, 0.8132, 0.1485]}, "method": {"name": "r²SCAN supercell at one k-point, searched from several starting structures in PBEsol, corrected for its size, and set against HSE06's band edges", "program": "VASP 6.6.1, with our DFT code for the band edges and the permittivity, and pydefect 0.10.1 for the correction", "known_error": "This sort of defect wasn't checked systematically, but donors' levels deeper than 0.1 eV were 0.4 eV from measured ones on average, and anion vacancies' 0.6 eV; formation energies were 0.5 eV off for Schottky and Frenkel pairs, nearly all in halides, and a like calculation of neutral oxygen vacancies was 0.8 eV off."}, "notes": ["Only the nearest neighbours are listed, so longer bonds may be left out.", "The remaining notes are on the crystal's structure and ground state.", "r²SCAN puts Cu's and Ag's filled d levels too high, so such a compound's gap is typically 0.6 to 1.1 eV too narrow, and can close."], "caution": "Some of these results are doubtful; see the notes after them.", "structure": {"cell": {"a": 7.817, "b": 6.987, "c": 6.615}, "sites": [["Ag", "2a", 0, 0.1495, 0], ["Ag", "4b", 0.2327, 0.3096, 0.46], ["As", "2a", 0, 0.8143, 0.4792], ["S", "2a", 0, 0.1029, 0.6101], ["S", "2a", 0, 0.8132, 0.1485], ["S", "4b", 0.2294, 0.6592, 0.5839]], "relaxed_in": "r²SCAN", "starting_structure": "a measured one from the Crystallography Open Database"}, "values": {"stable_charges": null, "transition_levels": null, "formation_energy_with_fermi_level_at_valence_band_top_eV": null, "formation_energy_with_fermi_level_in_mid_gap_eV": null}, "ground_state": {"method": "r²SCAN", "program": "our DFT code", "energy_above_hull_meV_per_atom": 0, "magnetic_order": "none"}, "notes_on_the_results": {"notes": ["Charges from +3 to −1 were calculated, in a supercell of 48 atoms whose images lie 9.6 Å apart. There, at one mean-value k-point, away from Γ, VASP relaxed 16 defect structures with PBEsol, and then, with r²SCAN, the best at each charge that the defect held. A relaxation stops, often at its first step in the second functional, once it is predicted to gain under 4 meV more in the first or 8 meV in the second, and that gain is counted. One that runs out of steps may have up to 50 meV left. The size correction (after Kumagai and Oba) uses a static permittivity of 9.7 to 10.3 by axis. Of three sites it is on the one that is lowest at a charge of −1, by 0.31 and 0.43 eV in PBEsol. Its other charges were started only there, and on another site its levels may differ.", "The band edges are HSE06's, by our DFT code, 1.6 eV apart. Aligned by the mean electrostatic potential, HSE06's valence-band top lies 0.47 eV below r²SCAN's, and its conduction-band bottom 0.25 eV above r²SCAN's, whose gap is 0.84 eV with the supercell's settings. Unless it is said below, a deep level stays put while those edges move, so its depth changes by that edge's shift.", "The defect's levels aren't settled, since at a charge of +3 the whole cell rearranged. Started from the same rearrangement, the perfect supercell gains nothing that matters in PBEsol, so the rearrangement is the defect's own, and reaches too far for this cell.", "The study goes on without counting those runs of the defect, so none of the numbers below is settled. As the Fermi level rises through the gap, the defect's charge goes from +1 to 0, then −1. (+1/0) lies 0.22 eV above the valence-band top and 1.34 eV below the conduction-band bottom. (0/−1) lies 0.95 eV above the valence-band top and 0.62 eV below the conduction-band bottom. A missing state could only deepen the acceptor level.", "At a charge of −1, it has 1 S at 2.31 Å, 1 As at 2.51 Å and 3 Ag at 2.61 to 2.78 Å, where S had 1 As at 2.19 Å and 3 Ag at 2.55 to 2.58 Å, and lies 0.6 Å off the site, and one S atom has moved 1.2 Å towards the defect's site. At a charge of 0, with one unpaired electron and 43% of the atoms' spin on one As and one S, it has 1 S at 2.22 Å, 1 As at 2.53 Å and 2 Ag at 2.65 Å, where S had 1 As at 2.19 Å and 3 Ag at 2.55 to 2.58 Å, and lies 0.5 Å off the site, and one S atom has moved 1.3 Å towards the defect's site. At a charge of +1, it has 1 As at 2.44 Å and 3 Ag at 2.49 to 2.59 Å, where S had 1 As at 2.19 Å and 3 Ag at 2.55 to 2.58 Å, and lies 0.3 Å off the site.", "Formation energy, not settled: 1.55 eV with the Fermi level in mid-gap (1.33 eV at the valence-band top and 0.93 eV at the conduction-band bottom), under the conditions of growth that favour the defect most, with chemical potentials, counted from the elements at 0 K, of −0.44 eV for As and −0.02 eV for S, in equilibrium with solid Ag₃AsS₃ from the Materials Project and solid AgAsS₂ from the Materials Project. Under the conditions that favour it least, it costs 0.08 eV more.", "At a charge of −1 the defect can capture a hole from the valence-band top, which frees 0.95 eV. Its luminescence isn't settled, since its levels aren't, so these numbers are only for information. The atoms then move, by 5.7 amu^½ Å in mass-weighted distance, and give 0.25 eV to phonons, so the emission peaks at 0.70 eV. Of that relaxation, 0.05 eV is the correction for the cell's size, mostly for the ions' polarisation beyond it. The motion and its forces are only those within the cell. By the forces that set off that motion, the phonons' mean energy is 20 meV, and so the Huang–Rhys factor is 13. That makes the band 0.17 eV wide at half its height in the cold, and 0.28 eV at 300 K. The two states' parabolas cross 0.48 eV up, which is the classical barrier to capture without light. Any error in HSE06's gap passes into these energies.", "At a charge of +3 at least one starting structure didn't settle, or rearranged the whole cell, and is left out. (+1/0) lies inside r²SCAN's own valence band, and is in the gap only if it really stays put while that edge moves to HSE06's.", "These further numbers aren't settled. Another state at a charge of +3 isn't counted, since the whole cell rearranged. If it is counted, then by r²SCAN's own states, at +3, +2, +1, 0 and −1, the uncounted state at a charge of +3 misses being stable by 1.15 eV. A carrier in a wide orbital is counted from its band edge there, and moves with it from r²SCAN to HSE06. The energy of so spread a hole depends on the cell. At its one k-point, the perfect crystal's highest filled level lies 0.22 eV below the valence-band top."]}, "run_times": {"this_property": ["Our DFT code, r²SCAN single point (16 atoms, 36 k-points): 10 s on 4 vCPUs (AMD EPYC).", "Our DFT code, HSE06 single point with band energies (16 atoms, 54 k-points, bands at 2 k-points): 3.8 min on 16 vCPUs (AMD EPYC).", "Our DFT code, r²SCAN single point with band energies (16 atoms, 54 k-points, bands at 4 k-points): 17 s on 4 vCPUs (AMD EPYC).", "Our DFT code, r²SCAN DFPT Γ-point phonons, permittivity and Born charges with their ground state (16 atoms, 72 k-points, 294-point k-mesh for the density and further k-points of its own for the field's response): 5.4 min on 16 vCPUs (AMD EPYC).", "pydefect, finite-size charge corrections, 24 runs: 2 to 4 s each on 4 vCPUs (AMD EPYC), summing to 54 s.", "Its runs, timed or not, include those on the perfect crystal, and any on an element, but not those behind its hull of competing phases."]}}